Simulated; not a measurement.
{"formula": "Sc4MnPt5", "space_group": "P4/mmm", "property": "optical response and colour of a metal", "method": {"name": "r²SCAN", "program": "dft", "known_error": "In our tests on 21 metals, its reflectance near 633 nm missed the measured one by 4 percentage points in the median, but by 19 to 28 in copper, TiN and AuAl₂, and in an earlier test by 38 in VN."}, "notes": ["The spectrum is that of independent particles, without local fields or spin–orbit coupling. The free electrons' damping isn't calculated, but taken as 0.1 eV. The transitions between bands are smeared by 0.1 eV, and their lifetimes, which would smooth peaks and dips, are left out.", "A reflectance is a flat surface's at normal incidence, and the colour is that of its mirror reflection in daylight. They and ε are means over polarisations. The film is free-standing and has that mean ε, and the sunlight is AM1.5G. The sphere is far smaller than the wavelength, and a value for a range is a mean over photon energy. The dip is the lowest clear local minimum from 390 to 750 nm, and its place is only rough.", "These are the figures of the magnetic order that is given, and can change much with that order. The plasma energy and colour can be far off if the moments are false.", "The lowest plasmon is taken as the first energy at which ε₁ rises through zero with an ε₂ under 2, or under 5 if that zero is sharp. The strongest peak of energy loss can lie far higher. Over 8 eV ε₁ often grazes zero, so the plasmon can be many eV wide, and another zero could have counted. Its energy hasn't been tested against measurement.", "The remaining notes are on the crystal's structure and ground state.", "r²SCAN can give a metal moments that are too large, or that the real one lacks, and can choose the wrong order."], "caution": "The crystal's structure or ground state is in some doubt; see the notes after the results.", "values": {"unscreened_plasma_energy_of_free_electrons_eV": 6.47, "least_unscreened_plasma_energy_over_polarisations_eV": 5.8, "polarisation_of_plasmon_and_onset": "across c", "lowest_plasmon_eV": 11.86, "interband_onset_eV": null, "reflectance_percent": {"450 nm": 26, "550 nm": 53, "633 nm": 63, "650 nm": 64}, "permittivity_at_633_nm": {"ε1": -7.4, "ε2": 8.7}, "dip_in_reflectance": {"wavelength_nm": 420, "reflectance_percent": 21}, "interband_ε2": {"0.5 eV": 62, "0.75 eV": 28, "1 eV": 15, "1.25 eV": 9.0, "1.5 eV": 8.5, "2 eV": 7.8, "3 eV": 4.1, "5 eV": 17}, "plasmonic_quality_−ε1/ε2_at_633_nm": 0.86, "colour_CIELAB": {"L*": 78, "a*": 0, "b*": 29, "C*": 29}, "sunlight_absorbed_by_an_opaque_piece_percent": 35, "daylight_through_a_10_nm_film_percent": 49, "width_of_hyperbolic_range_eV": 0.0, "absorption_of_a_small_sphere_in_water_um2_per_um3": {"400 to 700 nm": 30, "700 to 1350 nm": 5.5}, "mean_interband_ε2_from_800_to_2500_nm": 22}, "structure": {"cell": {"a": 3.272, "c": 16.05}, "sites": [["Sc", "2g", 0, 0, 0.1903], ["Sc", "2g", 0, 0, 0.3964], ["Mn", "1a", 0, 0, 0], ["Pt", "1d", 0.5, 0.5, 0.5], ["Pt", "2h", 0.5, 0.5, 0.0925], ["Pt", "2h", 0.5, 0.5, 0.2929]], "relaxed_in": "r²SCAN", "starting_structure": "a calculated one from the Alexandria database"}, "ground_state": {"method": "r²SCAN", "program": "dft", "energy_above_hull_meV_per_atom": 26, "magnetic_order": "ferromagnetic", "kind_of_order_is_decided_in_this_method": false}, "notes_on_the_results": {"notes": ["The free electrons' plasma energy is 6.47 eV (6.8 across c and 5.8 along c). The plasmon is given for light polarised across c, where the crystal conducts best. That polarisation's ε₁ first rises through zero at 2.68 eV, but with an ε₂ of 4.8 that is too damped to count as a plasmon. With such a loss a zero counts only if its width is under a fifth of its energy, and this one's width is 0.93 eV. The lowest zero that is sharp, or has little loss, is the plasmon at 11.86 eV.", "Up to 8 eV, the mean ε₂ of the transitions between bands has a local peak of 19 at 4.9 eV. For light polarised across c, the ε₂ of the transitions between bands is already over 1 at 0.3 eV, the lowest energy that is looked at, so no onset is given. A clear window, in which it stays under 1 just above the plasmon, is looked for only where the plasmon lies under 5 eV.", "At 633 nm, depending on the polarisation, it reflects 61% across c and 67% along c, a contrast of 6 points.", "Between 0.5 and 5 eV, a small sphere of it in water absorbs with its most prominent peak at 2.52 eV, where its cross-section for each volume is 44 μm² per μm³ and ε is −1.4 + 4.9i for the polarisation that absorbs most. The sphere's plasmon needs ε₁ near −3.5 and a small ε₂.", "From 4.91 eV to 4.97 eV, ε₁ is negative for one polarisation and positive for another. But to count as hyperbolic it has to be larger in size than ε₂ in both, and no such range is 0.05 eV wide. Within that stretch it comes nearest at 4.94 eV, where ε is −0.99 + 19i across c and 0.82 + 18i along c.", "The remaining notes are on the crystal's structure and ground state.", "The magnetic order is undecided, since the lowest states are too close to rank with confidence."]}, "run_times": {"this_property": ["r²SCAN single point with independent-particle optics (10 atoms, 512 k-points, 128-point k-mesh for the optics, 184 bands, k·p interpolation between the k-points, spin-polarised): 4.2 min on 4 vCPUs (AMD EPYC)."]}}